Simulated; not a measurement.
{"formula": "CsTmS2", "space_group": "R-3m", "property": "point defect", "of": {"defect": "F on S's site"}, "method": {"name": "HSE06 supercell at one k-point, with the atoms held where r²SCAN+rVV10 left them after a search in PBEsol, and corrected for its size", "program": "VASP 6.6.1, with our DFT code for the band gap and the permittivities, and pydefect 0.10.1 for the correction"}, "notes": ["Charges from +1 to −1 were calculated, in a supercell of 48 atoms whose images lie 11.5 Å apart. There, at one mean-value k-point, away from Γ, VASP relaxed nine defect structures with PBEsol, and then, with r²SCAN+rVV10, the best at each charge that the defect held. A relaxation stops, often at its first step in the second functional, once it is predicted to gain under 4 meV more in the first or 8 meV in the second, and that gain is counted. One that runs out of steps may have up to 50 meV left. The size correction (after Kumagai and Oba) uses a static permittivity of 8.8 to 12.7 by axis.", "Only the nearest neighbours are listed, so longer bonds may be left out.", "The remaining notes are on the crystal's structure and ground state.", "Tm is calculated as trivalent, with its 4f electrons held in the core, so their moment and levels are left out. Its PAW file is pslibrary's, regenerated with an added f projector that was set by agreement with VASP.", "Tm's empty 4f level may really lie below the conduction band, and narrow the gap.", "The gap in r²SCAN+rVV10 is usually too narrow, unless a real 4f level lies inside it."], "caution": "Some of these results are doubtful; see the notes after them.", "values": {"host_band_gap_eV": 3.0, "stable_charges": [1, 0], "transition_levels": [{"charges": "+1/0", "above_valence_band_eV": 2.95, "below_conduction_band_eV": 0.05, "kind": "shallow donor"}]}, "structure": {"cell": {"a": 3.995, "c": 23.999}, "sites": [["Cs", "3a", 0, 0, 0], ["Tm", "3b", 0, 0, 0.5], ["S", "6c", 0, 0, 0.2269]], "relaxed_in": "r²SCAN+rVV10", "starting_structure": "a calculated one from the Materials Project"}, "ground_state": {"method": "r²SCAN+rVV10", "program": "our DFT code", "energy_above_hull_meV_per_atom": 0, "magnetic_order_without_4f_moments": "none"}, "notes_on_the_results": {"notes": ["VASP then ran HSE06 on two of the defect's structures and on the perfect cell, with the atoms held. Those are the states that were stable in r²SCAN or might become so, and the hybrid hasn't tested any other charge. The valence-band top is the perfect cell's highest level, moved by r²SCAN's step from its k-point to the true top, and the gap of 3.0 eV is HSE06's by our DFT code. The 4f electrons of Tm are held in the core, so any band edge, level or trapping that they would bring is left out.", "As the Fermi level rises through the gap, the defect's charge goes from +1 to 0. (+1/0) is shallow: no deeper state of its electron was found, and a hydrogen-like model with a calculated band mass of 0.44 free-electron masses binds it by roughly 0.048 eV. No negative state was found to be stable in the gap.", "Counting from the valence-band top, the study from r²SCAN+rVV10's energies, in the same gap, has (+1/0) shallow, about 0.048 eV from the conduction-band bottom by a hydrogen-like model.", "At a charge of +1, it has 3 Tm at 2.45 Å, where S had 3 Tm at 2.72 Å and 3 Cs at 3.44 Å (of which 3 Cs are now 3.96 Å away), and lies 0.6 Å off the site.", "In HSE06 some of the charge is in a band at a charge of 0, so that state is left out.", "At a charge of −1 the extra electrons spread widely from each of the search's usual starting structures that settled in PBEsol, whose conduction band lies too low. So three distorted starting structures were relaxed again at a k-point where that band lies 0.38 eV higher. None gave a settled structure with those electrons localised in the gap. A DX centre isn't ruled out.", "These further numbers aren't settled. A state at a charge of 0 isn't counted, since some of the charge is in a band. If it is counted, then by HSE06's own states, at +1 and 0, (+1/0) lies 0.04 eV inside the conduction band. The energy of so spread an electron depends on the cell. At its one k-point, the perfect crystal's lowest empty level lies 0.30 eV above the conduction-band bottom, and the electron gains up to 0.10 eV by exchange with itself.", "A shallow level's depth isn't the hybrid's own, since the model takes its mass and permittivity from the study in r²SCAN. HSE06 often makes so wide a gap too narrow, by a few tenths of an eV or, in the widest, by over 2 eV, so levels may lie further from one edge or both than is given, and one just inside the true gap may be missed.", "Another form of this crystal is 2 meV per atom lower, so this one may be unstable to a distortion that this supercell can't hold."], "on_the_method": {"known_error": "Twenty donors' levels were 0.13 eV from measured ones on average, but the eight deeper than 0.1 eV were 0.3 off and the worst 1.2."}}, "run_times": {"this_property": ["Our DFT code, r²SCAN single point, 2 runs (4 atoms): 5 s (100 k-points) and 6 s (392 k-points) on 4 vCPUs (AMD EPYC).", "Our DFT code, r²SCAN single point with band energies, 3 runs (4 atoms): from 6 s (100 k-points, bands at 13 k-points) to 7 s (100 k-points, bands at 60 k-points) on 4 vCPUs (AMD EPYC), summing to 19 s.", "Our DFT code, HSE06 single point with band energies (4 atoms, 100 k-points, bands at 1 k-point): 16 s on 16 vCPUs (AMD EPYC).", "Our DFT code, r²SCAN DFPT Γ-point phonons, permittivity and Born charges with their ground state (4 atoms, 100 k-points, 240-point k-mesh for the field's response in a reduced basis, 1,600-point k-mesh for the sum of the electric susceptibility): 3.3 min on 4 vCPUs (AMD EPYC).", "pydefect, finite-size charge corrections, 9 runs: 2 s each on 4 vCPUs, summing to 18 s.", "Its runs, timed or not, include those on the perfect crystal, and the semilocal search for the defect's structures."]}}